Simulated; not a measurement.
{"formula": "C6H5Ag2BrO5S", "space_group": "P2_1/c", "property": "one free layer's structure and bands, and the energy to peel it off the crystal", "method": {"name": "r²SCAN+rVV10, with HSE06 for the gap that is marked so", "program": "dft", "known_error": "In our tests its exfoliation energies lay within the wide scatter of measurements for three crystals and 35% under the one measurement for a fourth, the gaps of 11 monolayers were on average a fifth narrower than tunnelling spectra give on a substrate (which itself narrows them), and the ionisation energies of three dichalcogenides were within 0.15 eV of the usual values on a substrate, so that with the narrow gaps their affinities came out 0.4 to 0.6 eV too large, while wide-gap BN's ionisation energy was 1.5 eV too small. Those tests were all without HSE06."}, "notes": ["Energies are for each Å² that the layer has in the crystal.", "The layers touch through hydrogen atoms and may be held by hydrogen bonds, which hold none of the crystals in our tests.", "X lies along the layer's a, and Y along its b.", "The layer's values leave out spin–orbit coupling.", "The shortest contact between the crystal's layers is H–O.", "The layer was relaxed with about 14 Å of vacuum between its images, keeping its symmetry, and wasn't tested for distortions or unstable vibrations. Its cell is converged to about 0.3% by its stress, with any steps made between relaxations in fixed cells.", "The space group and the ground state are the bulk crystal's, as are the sizes of the errors in the later notes, though their warnings about the method hold for the layer too.", "The remaining notes are on the crystal's structure and ground state.", "r²SCAN+rVV10 puts Cu's and Ag's filled d levels too high, so such a compound's gap is typically 0.6 to 1.1 eV too narrow, and can close."], "caution": "Some of these results are doubtful; see the notes after them.", "values": {"exfoliation_energy_meV_per_Å2": 22.4, "exfoliation_energy_meV_per_atom": 28, "exfoliation_energy_without_relaxing_the_layer_meV_per_Å2": 27.3, "layer_band_gap_eV": 3.02, "layer_gap_is_direct": null, "layer_least_direct_gap_eV": 3.07, "layer_least_direct_gap_at": "a point 0.3 of the way from Γ to X", "layer_band_gap_hse06_eV": 3.81, "layer_ionisation_energy_eV": 5.29, "layer_electron_affinity_eV": 2.27, "layer_magnetic_order": "none", "layer_thickness_between_outermost_nuclei_Å": 9.28, "layer_strain_when_freed_percent": {"least": -3.5, "greatest": 0.2}, "layer_spacing_in_the_crystal_Å": 9.34, "shortest_contact_between_layers_Å": 1.83}, "structure": {"free_layer": {"layer_group_in_its_standard_setting": "p2_1/b11", "cell": {"a": 9.287, "b": 10.551, "gamma": 90.0}, "columns": ["element", "x", "y", "height_Å"], "atoms": [["Ag", 0.3423, 0.6473, -2.088], ["Ag", 0.8423, 0.8527, -2.088], ["Ag", 0.4356, 0.3628, -0.612], ["Ag", 0.9355, 0.1372, -0.612], ["Ag", 0.0644, 0.8628, 0.612], ["Ag", 0.5644, 0.6372, 0.612], ["Ag", 0.1577, 0.1473, 2.088], ["Ag", 0.6577, 0.3527, 2.088], ["H", 0.4494, 0.7012, -4.64], ["H", 0.9494, 0.7988, -4.64], ["H", 0.34, 0.8095, -4.199], ["H", 0.84, 0.6905, -4.199], ["H", 0.4422, 0.0282, -3.726], ["H", 0.9422, 0.4718, -3.726], ["H", 0.0754, 0.656, -1.03], ["H", 0.5754, 0.844, -1.03], ["H", 0.148, 0.3109, -0.273], ["H", 0.648, 0.1891, -0.273], ["H", 0.352, 0.8109, 0.273], ["H", 0.852, 0.6891, 0.273], ["H", 0.4246, 0.156, 1.03], ["H", 0.9246, 0.344, 1.03], ["H", 0.0578, 0.5282, 3.726], ["H", 0.5578, 0.9718, 3.726], ["H", 0.16, 0.3095, 4.199], ["H", 0.66, 0.1905, 4.199], ["H", 0.0506, 0.2012, 4.64], ["H", 0.5506, 0.2988, 4.64], ["C", 0.4384, 0.0602, -2.699], ["C", 0.9384, 0.4398, -2.699], ["C", 0.056, 0.3827, -2.107], ["C", 0.556, 0.1173, -2.107], ["C", 0.3135, 0.041, -1.958], ["C", 0.8135, 0.459, -1.958], ["C", 0.051, 0.3433, -0.776], ["C", 0.551, 0.1567, -0.776], ["C", 0.3019, 0.0787, -0.603], ["C", 0.8019, 0.4213, -0.603], ["C", 0.4244, 0.1382, -0.039], ["C", 0.9244, 0.3618, -0.039], ["C", 0.0756, 0.6382, 0.039], ["C", 0.5756, 0.8618, 0.039], ["C", 0.1981, 0.5787, 0.603], ["C", 0.6981, 0.9213, 0.603], ["C", 0.449, 0.8433, 0.776], ["C", 0.949, 0.6567, 0.776], ["C", 0.1865, 0.541, 1.958], ["C", 0.6865, 0.959, 1.958], ["C", 0.444, 0.8827, 2.107], ["C", 0.944, 0.6173, 2.107], ["C", 0.0616, 0.5602, 2.699], ["C", 0.5616, 0.9398, 2.699], ["O", 0.21, 0.9276, -4.066], ["O", 0.71, 0.5724, -4.066], ["O", 0.4172, 0.7523, -3.901], ["O", 0.9172, 0.7477, -3.901], ["O", 0.0408, 0.034, -2.586], ["O", 0.5408, 0.466, -2.586], ["O", 0.1585, 0.8398, -1.859], ["O", 0.6585, 0.6602, -1.859], ["O", 0.3137, 0.557, -0.119], ["O", 0.8137, 0.943, -0.119], ["O", 0.1863, 0.057, 0.119], ["O", 0.6863, 0.443, 0.119], ["O", 0.3415, 0.3398, 1.859], ["O", 0.8415, 0.1602, 1.859], ["O", 0.4592, 0.534, 2.586], ["O", 0.9592, 0.966, 2.586], ["O", 0.0828, 0.2523, 3.901], ["O", 0.5828, 0.2477, 3.901], ["O", 0.29, 0.4276, 4.066], ["O", 0.79, 0.0724, 4.066], ["S", 0.1707, 0.9554, -2.684], ["S", 0.6707, 0.5446, -2.684], ["S", 0.3293, 0.4554, 2.684], ["S", 0.8293, 0.0446, 2.684], ["Br", 0.2315, 0.3682, -3.065], ["Br", 0.7315, 0.1318, -3.065], ["Br", 0.2685, 0.8682, 3.065], ["Br", 0.7685, 0.6318, 3.065]], "relaxed_in": "r²SCAN+rVV10"}, "bulk_crystal": {"cell": {"a": 9.559, "b": 10.936, "c": 9.271, "beta": 102.21}, "sites": [["Ag", "4e", 0.0666, 0.1373, 0.4508], ["Ag", "4e", 0.2558, 0.6135, 0.891], ["H", "4e", 0.0052, 0.6958, 0.3659], ["H", "4e", 0.1336, 0.6623, 0.6243], ["H", "4e", 0.3721, 0.0339, 0.0322], ["H", "4e", 0.4596, 0.7213, 0.3721], ["H", "4e", 0.459, 0.1512, 0.6204], ["C", "4e", 0.0207, 0.6393, 0.5917], ["C", "4e", 0.0447, 0.0811, 0.8035], ["C", "4e", 0.0522, 0.1606, 0.0534], ["C", "4e", 0.1883, 0.0433, 0.8541], ["C", "4e", 0.1946, 0.123, 0.0961], ["C", "4e", 0.2623, 0.0642, 0.9983], ["O", "4e", 0.0266, 0.5627, 0.8327], ["O", "4e", 0.1952, 0.6344, 0.1672], ["O", "4e", 0.2971, 0.061, 0.6203], ["O", "4e", 0.4194, 0.5667, 0.3236], ["O", "4e", 0.4675, 0.6967, 0.916], ["S", "4e", 0.2819, 0.5299, 0.234], ["Br", "4e", 0.297, 0.1512, 0.2929]], "relaxed_in": "r²SCAN+rVV10", "starting_structure": "a measured one from the Crystallography Open Database"}}, "ground_state": {"method": "r²SCAN+rVV10", "program": "dft", "energy_above_hull_meV_per_atom": 287, "magnetic_order": "none"}, "notes_on_the_results": {"notes": ["The layer changes its shape when it's freed, with atoms moving by up to 1.9 Å.", "The layer's gap comes out indirect, with its valence top at Γ and its conduction bottom at a point 0.7 of the way from Γ to X, but by under 0.1 eV, too little for the method to settle.", "In HSE06, by the DFT code, at the same positions and without spin–orbit coupling, the layer's gap is 3.81 eV, direct or nearly so. The crystal's gap in HSE06 is 3.54 eV."]}, "run_times": {"this_property": ["r²SCAN+rVV10 single point, 22 runs (80 atoms): from 10 s (3×3×3 k-mesh) to 28 s (9 k-points, cell with vacuum) on 16 vCPUs, summing to 6.9 min.", "r²SCAN+rVV10 relaxation in a fixed cell, 9 runs (80 atoms): from 34 s (9 k-points, cell with vacuum, 8 steps) to 1.8 min (9 k-points, cell with vacuum, 14 steps) on 16 vCPUs (AMD EPYC), summing to 8.4 min.", "r²SCAN+rVV10 single point with band energies, 2 runs (80 atoms, 9 k-points, cell with vacuum): 72 s (bands at 37 k-points) and 1.8 min (bands at 30 k-points) on 16 vCPUs (AMD EPYC).", "HSE06 single point with band energies, 2 runs (80 atoms): 41 s (6 k-points, bands at 1 k-point) and 2.3 min (4 k-points, bands at 3 k-points, cell with vacuum) on 32 vCPUs.", "Together these used 6.4 vCPU-hours."]}}